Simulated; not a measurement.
{"series": "Substitutional Zn at the Lomer edge dislocation in diamond-cubic elements", "what_changes": "the host", "about": "These values are gathered from the members' own records, and the series may have further members that aren't given here. A pair of members is compared in the methods that have both. The methods disagree on it if two put it in opposite orders, each by more than any stated margin, and it's otherwise too close to tell if one is within that margin. Signs are counted likewise. A percentage is null where the mean size is within the margin. Agreement between methods doesn't show that they're right.", "quantities": [{"quantity": "the binding energy at the best place found, with the Fermi level at mid-gap unless a note says otherwise, in eV (positive for attraction)", "methods_and_checks": ["Plane-wave PAW DFT, on periodic arrays of dislocations 1 to 4 nm apart. r²SCAN relaxed the structures, and the other methods are single points. This kind of calculation missed its small check against measurements. In Si, r²SCAN binds neutral O 44% and neutral B 90% more strongly than measured, and neutral Au 53% more weakly, though measurements average over sites. A weaker check of sites, mostly against images of nitride alloys, passed with 9 of 10: in eight cases in GaN, AlN and diamond (four from one experiment) r²SCAN puts the solute on the observed side of the core, as its size alone would, and in GaN it picks the dislocation that gathers more Al, but not the one that gathers more Mg. Binding energies in other hosts, and the charge levels, are unchecked."], "members": [{"member": "Si", "note": "Its charge is −2 at the core and −1 in the perfect crystal. Its record lists doubts.", "r²SCAN": 1.15, "HSE06": 1.28, "dielectric-dependent r²SCAN hybrid": 1.21}, {"member": "Ge", "note": "Its charge is −2 at the core and −2 in the perfect crystal. Its Fermi level is 12% of the way up the gap. In r²SCAN the clean cell would itself take up charge at that Fermi level, so the neutral line isn't the true reference there. Its record lists other doubts.", "r²SCAN": 0.96, "HSE06": 1.11, "dielectric-dependent r²SCAN hybrid": 1.01}], "agreement": {"margin": 0.03, "all methods": {"on_each_member's_sign": {"agree": 2, "disagree": 0}, "on_each_pair's_order": {"agree": 1, "disagree": 0}}, "HSE06 against r²SCAN": {"on_each_member's_sign": {"agree": 2, "disagree": 0}, "on_each_pair's_order": {"agree": 1, "disagree": 0}, "mean_difference": 0.14, "mean_absolute_difference_as_percent_of_the_mean_size": 13.3, "mean_absolute_difference_in_changes_between_members_as_percent_of_their_mean_size": 10.5}, "dielectric-dependent r²SCAN hybrid against r²SCAN": {"on_each_member's_sign": {"agree": 2, "disagree": 0}, "on_each_pair's_order": {"agree": 1, "disagree": 0}, "mean_difference": 0.055, "mean_absolute_difference_as_percent_of_the_mean_size": 5.2, "mean_absolute_difference_in_changes_between_members_as_percent_of_their_mean_size": 5.3}}}]}